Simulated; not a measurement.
{"formula": "Mg3AuSn", "space_group": "Pmma", "property": "Mössbauer parameters", "of": {"nucleus": "197Au"}, "method": {"name": "r²SCAN", "program": "dft", "known_error": "Those of linear gold(I) were 11 to 38% too small, and those of square-planar gold(III) up to 1.9 mm/s off, most of all where the measured one is near zero."}, "notes": ["Spin–orbit coupling is left out, which can move the gradients at and beside Au and Sn. In our tests it moved some heavy elements' by next to nothing, and Bi's in Bi₂Se₃ by over half.", "The line was fitted to shifts from −1.47 to +2.45 mm/s, so one outside that range may be further off."], "values": {"sites": {"Au": {"isomer_shift_mm_per_s": null, "quadrupole_splitting_mm_per_s": 0.44, "Vzz_1e21_V_per_m2": 4.01, "asymmetry": 0.43, "Vzz_axis": "at 34° to its shortest bond (to Mg)"}}}, "structure": {"cell": {"a": 8.924, "b": 3.131, "c": 7.734}, "sites": [["Mg", "2e", 0.25, 0, 0.0703], ["Mg", "4i", 0.0445, 0, 0.7067], ["Au", "2b", 0, 0.5, 0], ["Sn", "2f", 0.25, 0.5, 0.4517]], "relaxed_in": "r²SCAN", "starting_structure": "a calculated one from the Alexandria database"}, "ground_state": {"method": "r²SCAN", "program": "dft", "energy_above_hull_meV_per_atom": 109, "magnetic_order": "none"}, "notes_on_the_results": {"notes": ["The parameters are for atoms at rest. Velocities are for the γ ray of 77.3 keV. The splitting has the sign of eQVzz, for the ground level's tabulated quadrupole moment Q of +547 mb (Stone, IAEA, INDC(NDS)-0833, 2021).", "At Au the isomer shift comes out as +5.29 mm/s.", "At Au, a coarser mesh of k-points changes the quadrupole splitting by 0.07 mm/s.", "By Löwdin's projections in the DFT code, Au's d orbitals hold 9.83 electrons, and dxy + dx²−y² − (dxz + dyz)/2 − dz² is −0.01, with z along the axis of Vzz. These counts move charge from anions to cations, so they compare only between sites with like neighbours, and to about 0.03 electron. A positive imbalance makes Vzz more positive, but uneven p orbitals, which aren't counted, often outweigh it.", "The isomer shift is against a source in Pt, from the density at the nucleus by a straight line that is fitted to the measured shifts of 12 sites. It misses those by nearly a fifth of their range, so the shift isn't given as a value."]}, "run_times": {"this_property": ["r²SCAN single point with electric field gradients (10 atoms, 1,872 k-points): 2.3 min on 4 vCPUs (Intel Xeon).", "r²SCAN single point with electric field gradients on a coarser k-mesh as a check (10 atoms, 840 k-points): 70 s on 4 vCPUs (Intel Xeon).", "r²SCAN single point (10 atoms, 384 k-points): 19 s on 4 vCPUs (AMD EPYC).", "Together these used 15 vCPU-minutes."]}}